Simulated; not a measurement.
{"property": "binding energies and charge levels of a defect pair", "host": "zinc-blende InP", "formula": "InP", "space_group": "F-43m", "defect": "Si on a site of In next to Zn on a site of In", "symbol": "Si_In–Zn_In", "method": "The defects' values and the gaps are calculated by DFT, and not measured. The main ones are the hybrid HSE06's, with r²SCAN's beside them where those were obtained. The program is the DFT code, a plane-wave PAW code, at 420 eV, with one mean-value k-point in each supercell. In every functional the cell is held at r²SCAN's lattice, and the host's sites and the distances between them are r²SCAN's. At each charge r²SCAN relaxed many starts in the small cell (sites, bonds made or broken, spins and random moves), and the best of those in the main cell. HSE06 then relaxed the best few at the charges that might be stable, with further starts where a carrier might settle on one atom. In the main cell the lowest states' energies add r²SCAN's change from that k-point to a 2×2×2 mesh. Charged cells have Kumagai and Oba's correction (Phys. Rev. B 89, 195205), by our own code, with the static permittivity. Band edges are the perfect crystal's in the same functional, a hybrid's from a coarse mesh plus r²SCAN's change to a fine one, and they aren't shifted to the measured gap. As a check of the size, r²SCAN's lowest structures were relaxed again in the large cell. There is no spin–orbit coupling, dispersion term or vibrational energy. Each run's spin is collinear and fixed. Open shells with no net spin were tried only on dangling bonds in a covalent crystal, or where some moments had turned over by themselves. Holes on separate anions were mostly tried only with parallel spins, so their net spin is undecided.", "known_error": "Against 60 measured levels of pairs, most of them in Si and none a deep one in an oxide, this method's HSE06 missed by 0.09 eV on average and by at most 0.42, so close levels or spins may be in the wrong order, and 14 of the 60 came out metastable or at or beyond a band's edge. Against 18 measured binding energies HSE06 missed by 0.21 eV on average and by at most 0.74, nearly always binding too strongly. Other functionals' values weren't checked against measurements. Levels in wide-gap oxides and nitrides are probably less sure, since they move with the share of exact exchange. The large cell moved about 95% of r²SCAN's levels and bindings by 0.09 eV or less, though it tends to move a layered host's further. Searching 61 defects again, with three times the random moves, found a lower state in HSE06 for 5 of them, by 0.2 to 0.5 eV, and at 7 of 183 stable charges.", "definitions": "The two parts are nearest neighbours of their kinds of site, and an interstitial lies beside its partner or on an atom beside it. A binding energy is the separate parts' energy less the pair's, so it's positive where they attract. At a fixed charge the parts share it in the cheapest way that their counted states allow, which may leave a hole (h⁺) or an electron (e⁻) to the crystal. At a given Fermi level each has its own stable charge, and electrons come and go at that level. A neutral defect is the lowest of its neutral state and its charged ones with their carriers given to the crystal, at the band's edge or self-trapped. Each charge has the lowest sites, shape and spin that were found for it, so a level may join states on unlike sites. Levels are thermodynamic. Stable charges, structures and unlabelled values are HSE06's. A level at or just beyond an edge is of a localised state, and may lie inside the real gap, above all where HSE06's is too narrow. Another functional's values are for the same charges, from its own valence band, and may lie outside its own gap. They're left out where no such state was obtained in it, or its lowest isn't counted. A state isn't counted if a carrier has over 30% of its weight spread on the far half of the atoms, so shallow, hydrogen-like levels are missing, and such a donor or acceptor shows as charged across the gap. Nor is one in which the host breaks down at an extreme charge, by joining its anions with more holes than the parts bring or by further atoms leaving their sites, though most that have a milder charge's shape do count, as do most pairs with v_O at +2. Such states weren't searched in full. A state's energy is its cell's less the perfect cell's, with its electrons exchanged at the valence band's top and no reservoir for its atoms. Its nearest atoms are in Å from its middle. An atom's moment is the spin in its share of the cell, which can be a neighbour's dangling bond's. A small v is a vacancy.", "notes_with_values_in_HSE06_unless_they_name_another_method": [], "band_gap_eV": {"HSE06": 1.35, "r2SCAN": 1.03}, "binding_energies": {"at_fixed_charge": [{"reaction": "Si_In(+1) + Zn_In(-1) → Si_In–Zn_In(0)", "binding_eV": {"HSE06": 0.28, "r2SCAN": 0.26, "r2SCAN_in_the_large_cell": 0.26}}], "by_fermi_level_in_HSE06": [{"fermi_level": "the valence band's top", "reaction": "Si_In(+1) + Zn_In(-1) → Si_In–Zn_In(0)", "binding_eV": {"HSE06": 0.28}}, {"fermi_level": "mid-gap", "reaction": "Si_In(+1) + Zn_In(-1) → Si_In–Zn_In(0)", "binding_eV": {"HSE06": 0.28}}, {"fermi_level": "the conduction band's bottom", "reaction": "Si_In(+1) + Zn_In(-1) → Si_In–Zn_In(0)", "binding_eV": {"HSE06": 0.28}}], "between_neutral_defects_in_HSE06": {"binding_eV": {"HSE06": 1.63}, "with_their_carriers_in_the_crystal": ["Si_In(+1)", "Zn_In(-1)"]}, "further_apart_in_r2SCAN": {"charge": 0, "about": "Some pairings beyond nearest neighbours, on the nearest pair's kinds of site, each relaxed once at its spin, with no search. A negative energy means that it's bound more strongly.", "pairings": [{"sites_apart_Å": 5.91, "energy_above_the_nearest_pair_eV": {"r2SCAN": 0.05}}]}}, "stable_charges_in_HSE06": [0], "charge_transition_levels": [], "parts_alone": {"Si_In": {"stable_charges_in_HSE06": [1], "charge_transition_levels": []}, "Zn_In": {"stable_charges_in_HSE06": [-1], "charge_transition_levels": []}}, "states": [{"method": "HSE06, with r²SCAN's change to the finer mesh in its energy", "charge": 0, "stable_for_fermi_levels_eV": [0.0, 1.35], "net_spin_μB": 0, "structure": "One Zn lies on a 4-fold site of In, with 4 P at 2.41 to 2.52 Å. One Si lies on a 4-fold site of In, with 4 P at 2.30 to 2.32 Å. Those two atoms are 4.09 Å apart.", "energy_eV": {"HSE06": 7248.822}, "of_which_Kumagai_Oba_correction_eV": 0, "nearest_atoms": ["Zn -1.45 0.03 1.45", "Si 1.45 -0.03 -1.45", "P 0.08 -1.27 -0.08", "P 0.13 1.32 -2.80", "P 2.80 1.32 -0.13", "P 2.80 -1.34 -2.80", "P -0.08 1.39 2.89", "P -2.89 1.39 0.08", "P -2.85 -1.40 2.84"]}], "search": {"charges_tried": [-2, -1, 0, 1, 2], "r2SCAN_relaxations_in_the_small_cell": 220, "r2SCAN_relaxations_in_the_main_cell": 10, "HSE06_relaxations": 1}, "host_crystal": {"lattice": "relaxed in r²SCAN", "primitive_cell_Å": ["2.9536 -2.9536 0.0000", "-2.9536 0.0000 -2.9536", "2.9536 2.9536 0.0000"], "atoms_Å": ["In 0.0000 0.0000 0.0000", "P 1.4768 -1.4768 -1.4768"], "static_permittivity_in_r2SCAN_xx_yy_zz": [12.7, 12.7, 12.7], "supercells": {"small": {"atoms": 64, "nearest_image_Å": 11.8}, "main": {"atoms": 216, "nearest_image_Å": 17.7, "matrix": [[-3, -6, -3], [-3, 0, 3], [-3, 0, -3]], "k_point": [0.23, -0.23, -0.25]}, "large": {"atoms": 512, "nearest_image_Å": 23.6}}}, "run_times": ["search of many r²SCAN relaxations, four at a time, in the small cell, 9 runs (64 atoms): 858 to 1,930 s each on 16 vCPUs (AMD EPYC).", "r²SCAN relaxation, in the main cell, 12 runs: 4 to 13 s each on one H100.", "HSE06 band edges, in the primitive cell (2 atoms): 10 s on 32 vCPUs (AMD EPYC).", "r²SCAN band edges, in the primitive cell, 2 runs (2 atoms): 5 to 24 s each on 32 vCPUs (AMD EPYC).", "HSE06 relaxation, in the main cell, 2 runs: 12 to 15 s each on one H100.", "r²SCAN single point, in the main cell on 2×2×2 k-points, 6 runs: 8 to 9 s each on one H100.", "r²SCAN single point, in the main cell: 4 s on one H100.", "r²SCAN relaxation, in the large cell, 2 runs: 12 to 16 s each on one H100."]}